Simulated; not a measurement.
{"formula": "TiMnRh6", "space_group": "P4/mmm", "property": "relaxed structure and formation energy", "method": {"name": "r²SCAN", "program": "dft", "known_error": "On magnetic metals in our tests, it missed measured formation enthalpies by 0.08 eV per atom and volumes by 2% on average. Its competing phases and elements may have used any of our builds. Put on one zero, their energies agreed within 0.13 meV per atom in nine of ten, but about one magnetic run in fifty ended in another state."}, "notes": ["A learned potential took the relaxation's first steps, and DFT finished it. No distortion of lower symmetry was looked for, except any that an order of spins or orbitals brings, so the crystal may be unstable against one.", "The hull is built from a list of measured and predicted phases of these elements, in the same method. Most of those were relaxed by a learned potential and then loosely by DFT, which in a few left the potential's cell as it was.", "In our tests the cohesive energies of 22 transition metals missed by 0.4 eV per atom on average, and a compound carries its elements' errors in proportion.", "The states at the Fermi level are averaged over about 0.1 eV.", "A label such as Rh1 counts that element's sites, in the structure's order.", "The formation energy is relative to ω-Ti (lower in r²SCAN than its usual form), antiferromagnetic δ-Mn (lower in r²SCAN than its usual form) and fcc Rh.", "Our list of phases has no other structure of this formula, so none was compared.", "r²SCAN can give a metal moments that are too large, or that the real one lacks, and can choose the wrong order."], "structure": {"cell": {"a": 5.392, "c": 3.816}, "sites": [["Ti", "1a", 0, 0, 0], ["Mn", "1c", 0.5, 0.5, 0], ["Rh", "2f", 0, 0.5, 0], ["Rh", "4k", 0.2502, 0.2502, 0.5]], "relaxed_in": "r²SCAN", "before_relaxation": {"source": "a calculated one from the Alexandria database", "space_group": "P4/mmm", "cell": {"a": 5.424, "c": 3.838}, "sites": [["Ti", "1a", 0, 0, 0], ["Mn", "1c", 0.5, 0.5, 0], ["Rh", "2f", 0, 0.5, 0], ["Rh", "4k", 0.2516, 0.2516, 0.5]]}}, "values": {"formation_energy_eV_per_atom": -0.446, "energy_above_hull_meV_per_atom": 4, "cohesive_energy_eV_per_atom": 5.52, "band_gap_eV": 0.0, "states_at_fermi_level_per_eV_per_atom": 0.86, "unenhanced_sommerfeld_coefficient_mJ_per_K2_per_mol_of_atoms": 2.02, "density_g_per_cm3": 10.78, "volume_Å3_per_atom": 13.87, "magnetic_order": "antiferromagnetic", "kind_of_order_is_decided_in_this_method": true, "net_moment_μB_per_formula_unit": 0.0, "dimensions_of_bonding": 3, "is_polar": false, "nearest_neighbours_Å": {"Rh–Rh": 2.69, "Mn–Rh": 2.7, "Ti–Rh": 2.7}, "neighbours": {"Ti": "12 Rh at 2.70 Å [cuboctahedron]", "Mn": "12 Rh at 2.70 Å [cuboctahedron]", "Rh1": "2 Ti at 2.70 Å, 2 Mn at 2.70 Å and 8 Rh at 2.70 Å [cuboctahedron]", "Rh2": "8 Rh (2 at 2.69 and 6 at 2.70 Å), 2 Mn at 2.70 Å and 2 Ti at 2.70 Å [cuboctahedron]"}, "shortest_distances_of_other_pairs_Å": {"Ti–Mn": 3.81, "Ti–Ti": 3.82, "Mn–Mn": 3.82}, "lowest_mixture_of_other_formulas": [{"formula": "TiRh7", "space_group": "Fm-3m", "share_of_atoms": 0.5, "formation_energy_eV_per_atom": -0.354, "structure_is_from": "Alexandria"}, {"formula": "MnRh", "space_group": "Pm-3m", "share_of_atoms": 0.25, "formation_energy_eV_per_atom": -0.42, "structure_is_from": "the Materials Project"}, {"formula": "TiRh3", "space_group": "Pm-3m", "share_of_atoms": 0.25, "formation_energy_eV_per_atom": -0.671, "structure_is_from": "the Materials Project"}], "energy_above_that_mixture_meV_per_atom": 4}, "run_times": {"relaxation_and_ground_state": ["The learned potential PET-OMat, first guess at the structure, which DFT may not use (8 atoms): 10 s on 4 vCPUs (AMD EPYC).", "r²SCAN single point, 6 runs (spin-polarised): from 10 s (8 atoms, 72 k-points) to 40 s (16 atoms, 192 k-points, light settings) on 4 vCPUs, summing to 2.5 min.", "r²SCAN single point, 3 runs (16 atoms, spin-polarised): from 12 s (192 k-points, light settings) to 18 s (400 k-points) on 16 vCPUs (AMD EPYC), summing to 46 s.", "r²SCAN relaxation (8 atoms, 350 k-points, spin-polarised, 6 steps): 11 s on 16 vCPUs (AMD EPYC).", "r²SCAN single point with band energies (16 atoms, 400 k-points, bands at 106 k-points, spin-polarised): 33 s on 16 vCPUs (AMD EPYC).", "Together these used 35 vCPU-minutes."]}}